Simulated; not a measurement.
{"formula": "RbKOsF6", "space_group": "P312", "property": "relaxed structure and formation energy", "method": {"name": "r²SCAN", "program": "our DFT code", "known_error": "On oxides and halides in our tests, it missed measured formation enthalpies by 0.07 eV per atom and volumes by 1% on average. Its competing phases and elements may have used any of our builds. Put on one zero, their energies agreed within 0.13 meV per atom in nine of ten, but about one magnetic run in fifty ended in another state."}, "notes": ["A learned potential took the relaxation's first steps, and DFT finished it. No distortion of lower symmetry was looked for, except any that an order of spins or orbitals brings, so the crystal may be unstable against one.", "The values with spin–orbit coupling rest on a further run, with no atom moved and the spins started along c. All the others leave it out. In our tests on six compounds, our DFT code and VASP differed by 0.01 eV per atom on average in the coupling's effect on the formation energy.", "The hull is built from a list of measured and predicted phases of these elements, in the same method. Most of those were relaxed by a learned potential and then loosely by DFT, which in a few left the potential's cell as it was.", "In our tests the cohesive energies of 22 transition metals missed by 0.4 eV per atom on average, and a compound carries its elements' errors in proportion.", "The formation energy is relative to bcc Rb, bcc K, hcp Os and F₂ molecules.", "Our list of phases has no other structure of this formula, so none was compared.", "The magnetic orders were compared without spin–orbit coupling, which is strong on Os, and can change which is lowest.", "r²SCAN can choose the wrong magnetic order, or give one to a crystal that really has none."], "caution": "Some of these results are doubtful; see the notes after them.", "structure": {"cell": {"a": 6.238, "c": 5.433}, "sites": [["Rb", "1a", 0, 0, 0], ["K", "1d", "1/3", "2/3", 0.5], ["Os", "1f", "2/3", "1/3", 0.5], ["F", "6l", 0.4092, 0.0767, 0.7058]], "relaxed_in": "r²SCAN", "before_relaxation": {"source": "a calculated one from the Alexandria database", "space_group": "P312", "cell": {"a": 6.347, "c": 5.389}, "sites": [["Rb", "1a", 0, 0, 0], ["K", "1d", "1/3", "2/3", 0.5], ["Os", "1f", "2/3", "1/3", 0.5], ["F", "6l", 0.409, 0.076, 0.7077]]}}, "values": {"formation_energy_eV_per_atom": -2.467, "energy_above_hull_meV_per_atom": 55, "cohesive_energy_eV_per_atom": 4.13, "band_gap_eV": 0.72, "gap_is_direct": true, "least_direct_gap_eV": 0.72, "density_g_per_cm3": 3.89, "volume_Å3_per_atom": 20.34, "magnetic_order": "ferromagnetic", "kind_of_order_is_decided_in_this_method": false, "net_moment_μB_per_formula_unit": 2.0, "formation_energy_with_spin_orbit_eV_per_atom": -2.481, "band_gap_with_spin_orbit_eV": 0.74, "dimensions_of_bonding": 3, "is_polar": false, "nearest_neighbours_Å": {"Os–F": 1.95, "K–F": 2.61, "Rb–F": 2.84}, "neighbours": {"Rb": "6 F at 2.84 Å [RbF₆ octahedron, angles 78 to 102°]", "K": "6 F at 2.61 Å", "Os": "6 F at 1.95 Å [OsF₆ octahedron]", "F": "1 Os at 1.95 Å, 1 K at 2.61 Å and 1 Rb at 2.84 Å"}, "shortest_distances_of_other_pairs_Å": {"K–Os": 3.6}, "lowest_mixture_of_other_formulas": [{"formula": "K2OsF6", "space_group": "P-3m1", "share_of_atoms": 0.5, "formation_energy_eV_per_atom": -2.518, "structure_is_by_analogy": true}, {"formula": "Rb2OsF6", "space_group": "P-3m1", "share_of_atoms": 0.5, "formation_energy_eV_per_atom": -2.527, "structure_is_by_analogy": true}], "energy_above_that_mixture_meV_per_atom": 55}, "notes_on_the_results": {"notes": ["Another state ties with parallel spins, which are shown by convention.", "The lowest orders that were compared lie within 1 meV per magnetic atom of each other, so in this method the crystal would order only below about 10 K, if at all, unless other pairs of spins couple more strongly.", "The magnetic order is undecided, since the lowest states are too close to rank with confidence.", "A distortion to a lower symmetry strains the crystal by up to 0.7% and shifts atoms by up to 0.04 Å, which is averaged out in the structure that is given. Before that averaging, Os has 6 F (2 at 1.94, 2 at 1.95 and 2 at 1.98 Å).", "The band gap is direct, at M. Both edges of the gap belong to the minority spin.", "Without a U, the gap in r²SCAN of a compound with moments on an open d shell can be several times too narrow.", "By the formula's charges, its Os has four 5d electrons, and in an octahedron spin–orbit coupling usually leaves such an ion with no moment (J = 0). So the real crystal may well have no moments on Os, and no order of them. In our tests K₂OsBr₆ and Ba₂YIrO₆ kept their moments even with the coupling, though both are really non-magnetic (Warzanowski et al., doi:10.1103/PhysRevB.108.125120, 2023; and Hammerath et al., arXiv:1707.06027, 2017)."]}, "run_times": {"relaxation_and_ground_state": ["The learned potential PET-MAD, first guess at the structure, which DFT may not use (9 atoms): 15 s on 4 vCPUs (Intel Xeon).", "Our DFT code, r²SCAN single point, 6 runs (spin-polarised): from 22 s (9 atoms, 80 k-points, light settings) to 83 s (18 atoms, 75 k-points, light settings) on 4 vCPUs (Intel Xeon), summing to 4.4 min.", "Our DFT code, r²SCAN single point (9 atoms, 576 k-points, spin-polarised): 25 s on 16 vCPUs (Intel Xeon).", "Our DFT code, r²SCAN relaxation (9 atoms, 252 k-points, spin-polarised, 6 steps): 49 s on 16 vCPUs (Intel Xeon).", "Our DFT code, r²SCAN single point, 7 runs (light settings): from 15 s (9 atoms, 150 k-points) to 34 s (18 atoms, 32 k-points, spin-polarised) on 4 vCPUs (Intel Xeon), summing to 3.1 min.", "Our DFT code, r²SCAN single point, 8 runs (spin-polarised): from 11 s (18 atoms, 96 k-points, light settings) to 83 s (36 atoms, 96 k-points) on 16 vCPUs, summing to 4.4 min.", "Our DFT code, r²SCAN relaxation, 3 runs (spin-polarised): from 29 s (9 atoms, 96 k-points, 9 steps) to 4.3 min (36 atoms, 36 k-points, 11 steps) on 16 vCPUs (Intel Xeon), summing to 5.2 min.", "Our DFT code, r²SCAN single point with band energies, 2 runs (9 atoms, 216 k-points, spin-polarised): 17 s (bands at 5 k-points) and 32 s (bands at 200 k-points) on 16 vCPUs (Intel Xeon).", "Our DFT code, r²SCAN single point with band energies (9 atoms, 64 k-points, bands at 15 k-points, spin-polarised): 34 s on 4 vCPUs (Intel Xeon).", "Our DFT code, r²SCAN+SOC single point with band energies (9 atoms, 64 k-points, bands at 15 k-points): 27 s on 16 vCPUs (Intel Xeon).", "Together these used 3.8 vCPU-hours."]}}